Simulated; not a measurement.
{"formula": "ZnSiO3", "space_group": "C2/c", "property": "core-level shift in X-ray photoemission", "of": {"line": "Si 2p", "reference": "silicon, in space group 227"}, "method": {"name": "r²SCAN without spin–orbit coupling, with a core electron taken out of one atom in a supercell of 60 atoms, and the valence electrons relaxed (ΔSCF). Our own script subtracts the reference crystal's result", "program": "VASP 6.6.1, with our DFT code and pydefect 0.10.1 for a charged supercell's images", "known_error": "In our tests on 16 lines of oxides with a gap, 11 shifts were 0.4 to 1.5 eV above the measured ones, by 1.1 on average, and the others, which were Ti's and those of the narrow-gap Bi₂O₂Se, were up to 0.8 below them."}, "notes": ["The hole leaves the supercell charged. The screening part includes a correction of +0.78 eV for its periodic images, with the electrons' permittivity of 3.0 to 3.2 that our DFT code gives in r²SCAN.", "Where Si is bonded to oxygen or fluorine, as here, its line is less sure than usual. In our tests on oxides, a second code's shifts differed from VASP's by 0.3 to 0.5 eV.", "Counted from the valence band's top, as the known error's measurements of such crystals are too, a shift tells as much of that top as of the atom's charge. Counted from the Fermi level, as most spectra are, the line would lie higher by up to that top's real distance from the conduction band. The top is r²SCAN's, whose error differs between kinds of state, so a small shift between two crystals with unlike tops may be the functional's.", "The reference is counted from its valence band's top, so the shift is higher than it would be from its Fermi level, by up to its gap. The reference's hole is corrected for its periodic images, and that is subtracted with it.", "A positive shift is a higher binding energy than the reference's. The initial-state part is from the level's depth in the ground state, and the screening part is positive where the hole is screened less well than in the reference. Satellites, vibrations and surfaces are left out.", "The level's depth is from the crystal's own cell, and the screening part from two runs of the supercell with the same settings, with the hole and without. There the hole's atom is a species of its own, and the others may have softer PAW files.", "The reference was calculated at its measured structure.", "The remaining notes are on the crystal's structure and ground state.", "The measured crystal that matches it was made under high pressure, and may be only metastable at normal pressure.", "The gap in r²SCAN is typically 20 to 30% too narrow, by our tests."], "values": {"binding_energy_from_the_valence_band_top_eV": 99.78, "binding_energy_shift_eV": 0.99, "initial_state_part_eV": -1.28, "screening_part_eV": 2.27, "counted_from": "the valence band's top", "reference_counted_from": "the valence band's top"}, "structure": {"cell": {"a": 9.8, "b": 9.205, "c": 5.294, "beta": 111.73}, "sites": [["Zn", "4e", 0, 0.109, 0.25], ["Zn", "4e", 0, 0.7661, 0.25], ["Si", "8f", 0.1976, 0.4154, 0.2334], ["O", "8f", 0.1207, 0.2606, 0.1253], ["O", "8f", 0.1231, 0.0865, 0.644], ["O", "8f", 0.1448, 0.4735, 0.4737]], "relaxed_in": "r²SCAN", "starting_structure": "a measured one from the Crystallography Open Database"}, "ground_state": {"method": "r²SCAN", "program": "our DFT code", "energy_above_hull_meV_per_atom": 28, "magnetic_order": "none"}, "run_times": {"this_property": ["Our DFT code, r²SCAN DFPT permittivity and Born charges with their ground state (20 atoms, 45 k-points, 96-point k-mesh for the field's response in a reduced basis): 3.2 min on 16 vCPUs (Intel Xeon).", "Our DFT code, r²SCAN DFPT permittivity and Born charges with their ground state (2 atoms, 9×9×9 k-mesh, 10×10×10 k-mesh for the field's response in a reduced basis): 9 s on 4 vCPUs (Intel Xeon).", "pydefect, image-charge correction, 2 runs: 1 to 2 s each on 4 vCPUs (AMD EPYC).", "Its runs, timed or not, include those on its reference."]}}